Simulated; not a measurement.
{"formula": "Rb2Ba2UO6", "space_group": "C2/m", "property": "relaxed structure and formation energy", "method": {"name": "r²SCAN", "program": "dft", "known_error": "On compounds of Pa to Cm in our tests, with or without rVV10, it missed over 50 measured formation enthalpies by 0.07 to 0.08 eV per atom and 147 volumes by 2.2% on average. Its competing phases and elements may have used any of our builds. Put on one zero, their energies agreed within 0.13 meV per atom in nine of ten, but about one magnetic run in fifty ended in another state."}, "notes": ["A learned potential took the relaxation's first steps, and DFT finished it. No distortion of lower symmetry was looked for, except any that an order of spins or orbitals brings, so the crystal may be unstable against one.", "The values with spin–orbit coupling rest on a further run, with no atom moved. All the others leave it out. With Pa to Cm we haven't tested the coupling's effect on the formation energy against measurement, and it can differ much between functionals and between programs.", "The hull is built from a list of measured and predicted phases of these elements, in the same method. Most of those were relaxed by a learned potential and then loosely by DFT, which in a few left the potential's cell as it was.", "In our tests the cohesive energies of Th to Cm missed by up to 1 eV per atom.", "A label such as O1 counts that element's sites, in the structure's order.", "The formation energy is relative to bcc Rb, bcc Ba, α-U and O₂ molecules.", "Our list of phases has no other structure of this formula, so none was compared.", "Uranium has no stable isotope, so this crystal is radioactive.", "Where empty 5f levels set the gap, that in r²SCAN can be far narrower than a hybrid functional's, and we haven't tested it against measurement.", "With spin–orbit coupling a gap in r²SCAN is usually too narrow, so it needn't be nearer the real one than the gap without."], "values": {"formation_energy_eV_per_atom": -2.814, "energy_above_hull_meV_per_atom": 28, "cohesive_energy_eV_per_atom": 5.37, "band_gap_eV": 2.52, "gap_is_direct": true, "least_direct_gap_eV": 2.52, "density_g_per_cm3": 5.28, "volume_Å3_per_atom": 22.29, "magnetic_order": "none", "formation_energy_with_spin_orbit_eV_per_atom": -2.837, "band_gap_with_spin_orbit_eV": 2.22, "least_direct_gap_with_spin_orbit_eV": 2.22, "dimensions_of_bonding": 3, "is_polar": false, "nearest_neighbours_Å": {"U–O": 2.09, "Ba–O": 2.63, "Rb–O": 2.87}, "neighbours": {"Rb": "6 O (2 at 2.87, 2 at 2.90 and 2 at 3.39 Å)", "Ba": "6 O (2 at 2.63, 2 at 2.71 and 2 at 2.72 Å)", "U": "6 O (2 at 2.09 and 4 at 2.11 Å) [UO₆ octahedron, angles 85 to 95°]", "O1": "1 U at 2.09 Å, 2 Ba at 2.72 Å and 2 Rb at 2.87 Å", "O2": "1 U at 2.11 Å, 2 Ba at 2.63 and 2.71 Å and 2 Rb at 2.90 and 3.39 Å"}, "shortest_distances_of_other_pairs_Å": {"Ba–Ba": 3.61, "Rb–Rb": 3.69, "Ba–U": 3.77, "Rb–U": 3.89, "Rb–Ba": 3.93}, "lowest_mixture_of_other_formulas": [{"formula": "Ba3UO6", "space_group": "P2_1/c", "share_of_atoms": 0.455, "formation_energy_eV_per_atom": -3.291, "structure_is_by_analogy": true}, {"formula": "Rb4UO5", "space_group": "P-1", "share_of_atoms": 0.455, "formation_energy_eV_per_atom": -2.408, "structure_is_by_analogy": true}, {"formula": "BaO", "space_group": "Fm-3m", "share_of_atoms": 0.091, "formation_energy_eV_per_atom": -2.759, "structure_is_from": "the Materials Project"}], "energy_above_that_mixture_meV_per_atom": 28}, "structure": {"cell": {"a": 6.713, "b": 11.151, "c": 6.854, "beta": 107.07}, "sites": [["Rb", "4g", 0, 0.1655, 0], ["Ba", "4h", 0, 0.3383, 0.5], ["U", "2c", 0, 0, 0.5], ["O", "4i", 0.2005, 0, 0.3177], ["O", "8j", 0.1838, 0.14, 0.6693]], "relaxed_in": "r²SCAN", "before_relaxation": {"source": "a calculated one from the Alexandria database", "space_group": "C2/m", "cell": {"a": 6.752, "b": 11.302, "c": 6.953, "beta": 105.98}, "sites": [["Rb", "4g", 0, 0.1604, 0], ["Ba", "4h", 0, 0.3375, 0.5], ["U", "2c", 0, 0, 0.5], ["O", "4i", 0.204, 0, 0.3192], ["O", "8j", 0.1802, 0.1386, 0.6679]]}}, "notes_on_the_results": {"notes": ["Through its 6 O, Ba shares edges with 3 Ba and 3 U. Through its 6 O, U shares edges with 6 Ba. That count leaves out Rb.", "No moments survive from a start with parallel spins.", "The band gap is direct, at the zone-boundary point k = (0, 1, 0). Here k is in the reciprocal axes of the conventional cell."]}, "run_times": {"relaxation_and_ground_state": ["The learned potential PET-OMat, first guess at the structure, which DFT may not use (11 atoms): 9 s on 4 vCPUs (AMD EPYC).", "r²SCAN single point, 3 runs (11 atoms): from 12 s (3×3×3 k-mesh) to 38 s (180 k-points) on 4 vCPUs (Intel Xeon), summing to 76 s.", "r²SCAN relaxation (11 atoms, 36 k-points, 8 steps): 1.7 min on 4 vCPUs (Intel Xeon).", "r²SCAN single point with band energies (11 atoms, 36 k-points, bands at 87 k-points): 11 s on 16 vCPUs (Intel Xeon).", "r²SCAN single point with band energies (11 atoms, 36 k-points, bands at 5 k-points): 16 s on 4 vCPUs (Intel Xeon).", "r²SCAN+SOC single point with band energies, 2 runs (11 atoms, 3×3×3 k-mesh): 7 s (with a search for the band edges over many further k-points) and 14 s (bands at 9 k-points) on 16 vCPUs.", "Together these used 22 vCPU-minutes."]}}